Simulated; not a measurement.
{"material": "amorphous SiO₂/largely crystalline HfO₂ with an oxide layer of 50% Ag and 50% Dy", "family": "dipole layers between amorphous silica and largely crystalline hafnia", "design": {"dopant": "Ag", "codopant": "Dy", "share": 50}, "added_cations_1e14_per_cm2": {"Ag": 3.63, "Dy": 3.63}, "method": "Learned potentials made this structure. NEP89 quenched the two films, and PET-MAD relaxed them, and then, with every mass set to 25 u, melted the middle of the stack at 5000 K, held it at 3200 K for 4.5 ps, cooled it to 1400 K in 9 ps and then to 100 K, and relaxed it. r²SCAN in our DFT code at 500 eV (PAW, Γ point, dipole correction) then relaxed it for up to 12 steps, towards 0.12 eV/Å. Atoms tagged 0 stayed where the potentials put them, and those tagged 2 moved as one body. The undoped stacks' and crystalline oxides' values were calculated beforehand in our DFT code, with the same PAW files. A threshold shift is the vacuum step of a blank, which is the same stack with a layer of HfO₂, less this stack's. The learned potential is poor for open 4f shells, so it melted Y in place of Dy, and only the DFT relaxation tells the two apart. There Dy is trivalent, with its 4f electrons held in the core, so their levels are left out of the gap.", "check_against_measurements": "This method missed its check: for six elements, differences between mean shifts were 0.32 V off, where 0.25 was allowed and predicting no change gives 0.44. That supports a large change's direction, and not its size. The other quantities are unchecked. No measured shift was compared for Ag. Measured with Dy alone, in other stacks: about −0.25 V from a 1 nm cap, of which an unknown share reached the interface (Van Elshocht et al., Journal of Vacuum Science and Technology B 27, 209, 2009).", "limits": "There is no silicon channel, gate metal or fixed charge, and the layer was put at the interface by hand. The potentials have no explicit long-range electrostatics. PET-MAD's energies favour large dipoles more than r²SCAN's do, so it probably exaggerates differences between layers. The slab's free faces can set its gap. The melt's height is fixed by an assumed volume for each oxide, which the added thickness mostly repeats.", "note": "This is one small glass. Its step scatters from glass to glass by 0.6 to 1.2 V, depending on the layer, so only the mean of many is a prediction. A state's shares are as our DFT code divides it among the atoms, and another division would give other shares.", "caution": "Some of these results are doubtful; see the notes after them.", "zero_of_the_shifts": "The blank only adds HfO₂ to HfO₂, which should shift nothing, yet its vacuum step lies 0.26 ± 0.05 V from that of the stack with no layer, for an unknown cause. So the zero of these shifts is unsure by about that much, and those from the blank were mostly more negative than the measured ones.", "threshold_shift_of_all_cells_V": {"mean": -0.834, "standard_error": 0.084, "cells": 120, "mean_from_the_stack_with_no_layer": -0.566}, "r2SCAN": {"vacuum_step_hafnia_less_silica_eV": -0.896, "slab_gap_eV": 2.996, "highest_filled_state_shares": {"Si": 0.02, "O": 0.36, "Hf": 0.0, "Dy": 0.01, "Ag": 0.61}, "lowest_empty_state_shares": {"Si": 0.08, "O": 0.53, "Hf": 0.04, "Dy": 0.01, "Ag": 0.34}, "threshold_shift_V": -0.798, "largest_force_left_eV_per_angstrom": 0.08, "dopants": {"Ag": {"effective_coordination_number": 3.38, "oxygen_bond_angstrom": 2.31, "share_of_its_oxygens_on_Si": 0.87, "share_of_its_oxygens_on_Hf": 0.33}, "Dy": {"effective_coordination_number": 5.42, "oxygen_bond_angstrom": 2.276, "share_of_its_oxygens_on_Si": 0.3, "share_of_its_oxygens_on_Hf": 0.8}}, "Si_O_Si_bridges": 40, "oxygens_on_one_Si": 16, "O_O_bonds": 0}, "structure_from_the_learned_potentials": {"cell_angstrom": [10.5, 10.5, 29.0], "elements": "Si O O O O O Si O O O O O Si Si O Si O O O Si O O O Si O Si Si Si O O Si Si O Si Si Si O O O Si Si O Si O O Si O O O O O Si O Si O O O O Si O Si O Si O O O O O O O O O O O O O O O Hf Hf O O O O O Hf Hf Hf Hf O O O O O O O Hf O Hf Hf O Hf O Hf Hf O O O O O Hf O O O O O O Hf O O O Hf O O Hf Hf O Hf O O Hf O Hf Hf O Hf O O O O O O Hf Hf Dy O Ag O O O Dy Ag O Ag O Dy Ag O O Dy", "tags": "1101111100111111100001001000011101100010000010000010101010100010111001111112221212212121112122112122222122211121121221121211111222122122111222111111111111111111", "positions_angstrom": [[9.944, 1.704, 11.782], [10.216, 1.644, 15.032], [5.498, 1.942, 7.84], [5.368, 8.159, 11.959], [8.356, 1.816, 11.849], [3.539, 7.267, 10.336], [2.336, 6.554, 9.512], [4.122, 0.437, 18.024], [8.62, 5.064, 6.741], [3.021, 6.167, 8.047], [4.189, 1.148, 12.602], [7.8, 4.281, 11.439], [6.26, 9.168, 10.99], [7.18, 2.95, 12.062], [3.763, 6.416, 12.876], [6.24, 8.833, 16.622], [5.686, 5.787, 10.924], [2.45, 4.68, 5.838], [6.457, 4.384, 8.07], [3.416, 8.642, 6.302], [3.221, 0.674, 7.48], [8.031, 5.854, 9.381], [1.993, 8.897, 7.098], [6.089, 3.212, 7.018], [6.795, 3.341, 16.559], [8.752, 9.887, 7.363], [2.376, 6.126, 6.532], [6.188, 8.374, 7.853], [5.011, 3.895, 6.015], [3.716, 1.724, 9.968], [0.67, 1.562, 13.763], [4.825, 1.369, 11.141], [9.232, 0.253, 6.063], [7.342, 5.719, 10.861], [8.174, 4.177, 16.803], [0.744, 7.982, 7.624], [3.233, 3.182, 7.833], [9.786, 8.64, 7.535], [1.121, 7.604, 9.153], [7.53, 5.58, 7.857], [8.826, 3.444, 6.642], [0.48, 1.343, 7.681], [0.002, 1.269, 6.121], [3.533, 9.895, 5.271], [1.738, 5.346, 10.346], [3.462, 3.5, 6.234], [7.404, 2.807, 6.171], [4.726, 8.61, 7.235], [8.807, 0.345, 8.682], [3.287, 2.171, 5.327], [8.788, 4.804, 15.456], [3.953, 1.818, 8.382], [4.695, 1.678, 15.238], [2.821, 0.724, 5.874], [2.198, 1.4, 14.194], [9.991, 2.781, 5.714], [5.923, 2.528, 11.11], [9.069, 2.975, 8.184], [4.535, 6.798, 11.528], [6.768, 6.92, 7.435], [9.789, 1.638, 8.741], [0.836, 6.633, 6.694], [3.71, 1.945, 13.963], [7.237, 9.408, 7.189], [5.443, 10.5, 10.615], [10.416, 1.781, 10.22], [0.331, 2.791, 12.669], [3.229, 7.18, 5.621], [1.272, 0.677, 5.36], [7.92, 6.826, 11.854], [6.713, 2.968, 13.584], [6.395, 8.494, 9.494], [3.725, 5.568, 16.036], [0.912, 5.158, 19.14], [8.963, 1.95, 20.165], [10.11, 5.444, 23.679], [2.053, 5.449, 23.719], [7.621, 3.701, 21.911], [7.324, 7.773, 13.478], [0.905, 0.194, 23.299], [3.671, 1.953, 20.134], [10.147, 3.693, 21.722], [2.054, 8.943, 23.719], [6.238, 8.666, 19.525], [4.854, 5.455, 23.66], [9.977, 0.088, 19.577], [3.485, 8.948, 22.184], [10.014, 3.706, 19.637], [2.722, 2.034, 18.377], [2.474, 8.618, 15.511], [4.856, 1.955, 23.662], [2.47, 7.102, 18.466], [10.147, 7.195, 21.723], [4.896, 7.2, 21.702], [1.728, 0.698, 17.179], [4.301, 3.183, 17.762], [8.738, 5.451, 22.207], [3.732, 9.045, 20.026], [8.737, 1.951, 22.206], [0.905, 7.196, 23.301], [7.623, 7.203, 21.911], [6.146, 0.203, 23.294], [4.854, 8.953, 23.658], [9.239, 6.64, 16.253], [0.906, 3.695, 23.301], [2.367, 0.195, 21.901], [4.895, 3.698, 21.706], [9.479, 0.408, 17.727], [0.986, 9.2, 19.314], [6.148, 6.02, 19.299], [6.147, 3.702, 23.294], [8.898, 5.506, 20.111], [0.789, 2.057, 19.221], [7.294, 5.453, 23.723], [6.202, 1.711, 19.088], [2.369, 3.698, 21.904], [10.11, 8.952, 23.678], [0.087, 1.812, 16.95], [1.642, 3.367, 17.12], [2.056, 1.945, 23.718], [7.986, 5.561, 17.615], [6.147, 7.203, 23.291], [3.765, 5.426, 20.082], [0.668, 6.117, 16.206], [4.523, 7.209, 19.459], [7.793, 7.214, 19.094], [6.205, 6.29, 14.266], [3.486, 1.948, 22.187], [7.297, 1.954, 23.729], [7.619, 0.205, 21.912], [2.099, 5.338, 17.225], [7.294, 8.954, 23.724], [3.485, 5.45, 22.186], [5.294, 10.468, 19.684], [2.366, 7.198, 21.899], [8.737, 8.954, 22.205], [8.87, 8.896, 20.085], [9.773, 7.308, 18.186], [6.067, 8.816, 14.97], [4.894, 0.201, 21.705], [10.114, 1.945, 23.675], [10.145, 0.192, 21.72], [0.579, 7.2, 19.612], [5.64, 1.676, 17.1], [2.627, 9.226, 17.565], [4.825, 8.184, 17.231], [6.747, 0.538, 13.862], [8.967, 7.802, 14.604], [7.389, 9.469, 12.12], [7.519, 7.951, 17.123], [5.459, 4.345, 14.823], [2.477, 4.487, 12.203], [9.246, 3.302, 17.686], [1.609, 3.334, 9.698], [3.739, 3.524, 13.709], [4.1, 7.389, 14.861], [0.525, 8.564, 14.734], [0.057, 0.449, 12.668], [6.484, 10.384, 17.0], [5.355, 3.87, 19.598]]}, "structure_after_r2SCAN": {"cell_angstrom": [10.5, 10.5, 29.0], "elements": "Si O O O O O Si O O O O O Si Si O Si O O O Si O O O Si O Si Si Si O O Si Si O Si Si Si O O O Si Si O Si O O Si O O O O O Si O Si O O O O Si O Si O Si O O O O O O O O O O O O O O O Hf Hf O O O O O Hf Hf Hf Hf O O O O O O O Hf O Hf Hf O Hf O Hf Hf O O O O O Hf O O O O O O Hf O O O Hf O O Hf Hf O Hf O O Hf O Hf Hf O Hf O O O O O O Hf Hf Dy O Ag O O O Dy Ag O Ag O Dy Ag O O Dy", "tags": "1101111100111111100001001000011101100010000010000010101010100010111001111112221212212121112122112122222122211121121221121211111222122122111222111111111111111111", "positions_angstrom": [[9.977, 1.733, 11.739], [10.308, 1.839, 14.9], [5.498, 1.942, 7.84], [5.408, 8.229, 11.925], [8.391, 1.834, 11.829], [3.588, 7.205, 10.357], [2.353, 6.557, 9.518], [4.43, 0.732, 17.834], [8.62, 5.064, 6.741], [3.021, 6.167, 8.047], [4.312, 1.231, 12.572], [7.932, 4.302, 11.333], [6.286, 9.229, 10.936], [7.244, 3.013, 11.977], [4.032, 6.349, 12.894], [6.55, 9.088, 16.432], [5.847, 5.856, 10.869], [2.45, 4.68, 5.838], [6.457, 4.384, 8.07], [3.416, 8.642, 6.302], [3.221, 0.674, 7.48], [8.139, 5.881, 9.319], [1.993, 8.897, 7.098], [6.089, 3.212, 7.018], [7.08, 3.629, 16.302], [8.752, 9.887, 7.363], [2.376, 6.126, 6.532], [6.188, 8.374, 7.853], [5.011, 3.895, 6.015], [3.728, 1.767, 9.97], [0.769, 1.675, 13.652], [4.891, 1.432, 11.093], [9.232, 0.253, 6.063], [7.498, 5.767, 10.813], [8.468, 4.451, 16.538], [0.744, 7.982, 7.624], [3.233, 3.182, 7.833], [9.786, 8.64, 7.535], [1.156, 7.624, 9.153], [7.53, 5.58, 7.857], [8.826, 3.444, 6.642], [0.48, 1.343, 7.681], [0.002, 1.269, 6.121], [3.533, 9.895, 5.271], [1.707, 5.369, 10.346], [3.462, 3.5, 6.234], [7.404, 2.807, 6.171], [4.726, 8.61, 7.235], [8.807, 0.345, 8.682], [3.287, 2.171, 5.327], [9.15, 5.056, 15.214], [3.953, 1.818, 8.382], [4.816, 1.769, 15.152], [2.821, 0.724, 5.874], [2.292, 1.514, 14.08], [9.991, 2.781, 5.714], [6.003, 2.578, 11.006], [9.069, 2.975, 8.184], [4.671, 6.806, 11.501], [6.768, 6.92, 7.435], [9.789, 1.638, 8.741], [0.836, 6.633, 6.694], [3.821, 2.057, 13.908], [7.237, 9.408, 7.189], [5.456, 10.546, 10.549], [10.453, 1.777, 10.189], [0.382, 2.863, 12.54], [3.229, 7.18, 5.621], [1.272, 0.677, 5.36], [8.12, 6.874, 11.768], [6.759, 3.114, 13.483], [6.381, 8.497, 9.475], [4.018, 5.891, 15.881], [1.227, 5.456, 18.909], [9.283, 2.264, 19.916], [10.451, 5.763, 23.427], [2.394, 5.769, 23.466], [7.962, 4.021, 21.658], [7.603, 7.921, 13.35], [1.246, 0.513, 23.047], [3.985, 2.351, 19.879], [10.488, 4.012, 21.47], [2.395, 9.262, 23.466], [6.586, 8.957, 19.279], [5.195, 5.775, 23.408], [10.312, 0.387, 19.346], [3.826, 9.267, 21.932], [10.321, 4.007, 19.391], [3.034, 2.335, 18.129], [2.792, 8.936, 15.301], [5.197, 2.274, 23.41], [2.757, 7.413, 18.24], [10.488, 7.515, 21.47], [5.236, 7.519, 21.45], [2.02, 0.988, 16.962], [4.619, 3.474, 17.474], [9.079, 5.77, 21.954], [4.072, 9.35, 19.772], [9.078, 2.27, 21.954], [1.246, 7.515, 23.049], [7.964, 7.522, 21.659], [6.487, 0.523, 23.042], [5.195, 9.272, 23.406], [9.579, 6.888, 16.02], [1.247, 4.014, 23.049], [2.708, 0.515, 21.648], [5.236, 4.018, 21.453], [9.769, 0.701, 17.521], [1.316, 9.507, 19.076], [6.465, 6.309, 19.05], [6.488, 4.021, 23.041], [9.223, 5.815, 19.859], [1.099, 2.357, 18.979], [7.635, 5.772, 23.471], [6.514, 2.01, 18.851], [2.71, 4.018, 21.651], [10.451, 9.271, 23.426], [0.374, 2.1, 16.75], [1.932, 3.663, 16.885], [2.397, 2.264, 23.466], [8.298, 5.828, 17.364], [6.488, 7.522, 23.038], [4.077, 5.729, 19.813], [1.009, 6.41, 15.948], [4.848, 7.505, 19.198], [8.12, 7.485, 18.857], [6.474, 6.5, 14.197], [3.827, 2.267, 21.934], [7.638, 2.274, 23.476], [7.96, 0.524, 21.66], [2.378, 5.634, 17.035], [7.635, 9.274, 23.472], [3.826, 5.77, 21.934], [5.648, 10.742, 19.44], [2.707, 7.518, 21.647], [9.078, 9.273, 21.952], [9.225, 9.185, 19.838], [10.098, 7.584, 17.937], [6.362, 9.07, 14.778], [5.235, 0.52, 21.453], [10.455, 2.264, 23.422], [10.486, 0.511, 21.467], [0.893, 7.517, 19.376], [5.962, 1.953, 16.881], [2.944, 9.537, 17.367], [5.133, 8.444, 17.031], [6.886, 0.723, 13.869], [9.28, 8.042, 14.387], [7.484, 9.533, 11.967], [7.832, 8.21, 16.892], [5.532, 4.612, 14.689], [2.548, 4.569, 12.177], [9.534, 3.591, 17.454], [1.649, 3.334, 9.775], [3.816, 3.636, 13.668], [4.401, 7.686, 14.682], [0.848, 8.854, 14.514], [0.136, 0.509, 12.625], [6.778, 10.64, 16.814], [5.649, 4.164, 19.34]]}, "notes_on_the_results": {"known_limit": "Where our DFT code holds a lanthanide's 4f shell in the core, it uses pslibrary's PAW files with an added f projector. That projector was set by agreement with VASP, so a repeat in VASP isn't wholly independent. "}, "run_times": ["melt and quench of 2 cells with the learned potential PET-MAD, 64 runs (160 atoms): 2,062 to 4,887 s each on 4 vCPUs (AMD EPYC, Intel Xeon).", "r²SCAN relaxation in our DFT code, 120 runs (160 atoms): 135 to 909 s each on 16 vCPUs (AMD EPYC, Intel Xeon).", "HSE06 single point in our DFT code, 3 runs (160 atoms): 547 to 818 s each on 16 vCPUs (AMD EPYC)."]}